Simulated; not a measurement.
{"formula": "Ag3In(PO4)2", "space_group": "C2/m", "property": "relaxed structure and formation energy", "method": {"name": "r²SCAN", "program": "dft", "known_error": "On oxides and halides in our tests, it missed measured formation enthalpies by 0.07 eV per atom and volumes by 1% on average. Its competing phases and elements may have used one too. Put on one zero, their energies agreed within 0.13 meV per atom in nine of ten, but about one magnetic run in fifty ended in another state."}, "notes": ["The hull is built from a list of measured and predicted phases of these elements, in the same method. Most of those were relaxed by a learned potential and then loosely by DFT, which in a few left the potential's cell as it was.", "In our tests the cohesive energies of 22 transition metals missed by 0.4 eV per atom on average, and a compound carries its elements' errors in proportion.", "A label such as Ag1 counts that element's sites, in the structure's order.", "Our list of phases has no other structure of this formula, so none was compared.", "r²SCAN puts Cu's and Ag's filled d levels too high, so such a compound's gap is typically 0.8 to 1.5 eV too narrow, and can close."], "structure": {"cell": {"a": 8.731, "b": 5.52, "c": 7.36, "beta": 94.56}, "sites": [["Ag", "2a", 0, 0, 0], ["Ag", "4i", 0.338, 0, 0.83], ["In", "2c", 0, 0, 0.5], ["P", "4i", 0.3385, 0, 0.2926], ["O", "4i", 0.2383, 0, 0.4528], ["O", "4i", 0.2415, 0, 0.1089], ["O", "8j", 0.0545, 0.274, 0.7032]], "relaxed_in": "r²SCAN", "before_relaxation": {"source": "a calculated one from the Materials Project", "space_group": "C2/m", "cell": {"a": 8.841, "b": 5.61, "c": 7.457, "beta": 94.19}, "sites": [["Ag", "2a", 0, 0, 0], ["Ag", "4i", 0.3317, 0, 0.8207], ["In", "2c", 0, 0, 0.5], ["P", "4i", 0.3387, 0, 0.2905], ["O", "4i", 0.2374, 0, 0.4496], ["O", "4i", 0.2441, 0, 0.1071], ["O", "8j", 0.0545, 0.2752, 0.7034]]}}, "values": {"formation_energy_eV_per_atom": -1.666, "energy_above_hull_meV_per_atom": 5, "cohesive_energy_eV_per_atom": 4.56, "band_gap_eV": 1.77, "gap_is_direct": false, "least_direct_gap_eV": 2.06, "density_g_per_cm3": 5.9, "volume_Å3_per_atom": 12.63, "magnetic_order": "none", "dimensions_of_bonding": 3, "is_polar": false, "nearest_neighbours_Å": {"P–O": 1.52, "In–O": 2.14, "Ag–O": 2.2}, "neighbours": {"Ag1": "6 O (2 at 2.20 and 4 at 2.73 Å, the nearest two 180° apart)", "Ag2": "8 O (3 at 2.28 to 2.51 and 5 at 2.84 to 2.99 Å) [2 more O at 3.49 Å]", "In": "6 O (2 at 2.14 and 4 at 2.15 Å) [InO₆ octahedron]", "P": "4 O (1 at 1.52, 1 at 1.54 and 2 at 1.56 Å)", "O1": "1 P at 1.52 Å, 1 In at 2.14 Å (P–O–In 139°) and 1 Ag at 2.84 Å", "O2": "1 P at 1.54 Å and 4 Ag (1 at 2.20, 1 at 2.28 and 2 at 2.89 Å)", "O3": "1 P at 1.56 Å, 1 In at 2.15 Å (P–O–In 132°) and 3 Ag (1 at 2.51, 1 at 2.73 and 1 at 2.99 Å)"}, "shortest_distances_of_other_pairs_Å": {"Ag–P": 3.03, "Ag–Ag": 3.3, "Ag–In": 3.67}, "lowest_mixture_of_other_formulas": [{"formula": "Ag3PO4", "space_group": "C2/c", "share_of_atoms": 0.571, "formation_energy_eV_per_atom": -1.234, "structure_is_by_analogy": true}, {"formula": "InPO4", "space_group": "Cmcm", "share_of_atoms": 0.429, "formation_energy_eV_per_atom": -2.253, "structure_is_from": "the Materials Project"}], "energy_above_that_mixture_meV_per_atom": 5}, "notes_on_the_results": {"notes": ["DFT reaches this structure both by itself and after a learned potential has taken the relaxation's first steps. No distortion of lower symmetry was looked for, except any that an order of spins or orbitals brings, so the crystal may be unstable against one.", "Through its 6 O, Ag1 shares faces with 2 Ag, edges with 4 Ag and 2 In, and corners with 6 P. Through its 8 O, Ag2 shares faces with 1 Ag and 1 In, edges with 4 Ag and 3 P, and corners with 6 Ag, 2 In and 2 P. Through its 6 O, In shares faces with 2 Ag, edges with 2 Ag, and corners with 4 Ag and 6 P. Through its 4 O, P shares edges with 3 Ag, and corners with 5 Ag and 3 In.", "The formation energy is relative to fcc Ag, tetragonal In, black P (measured enthalpies usually start from red P or else from white P, which lies higher) and O₂ molecules.", "The Ag₃PO₄ in the mixture lies 12 meV per atom below a measured form, which is in space group P-43n (COD 1007043).", "The relaxed crystal is itself among the listed phases, one from the Materials Project, and the Materials Project or the COD lists a sample in its space group.", "No moments survive from a start with parallel spins.", "The band gap is indirect, from a point near k = (0, 0.59, 0.5) to Γ. The least direct gap lies at Γ. Here k is in the reciprocal axes of the conventional cell."]}, "run_times": {"relaxation_and_ground_state": ["r²SCAN single point, 3 runs (14 atoms): from 9 s to 16 s (both of those: 48 k-points, spin-polarised) on 4 vCPUs, summing to 39 s.", "r²SCAN relaxation, 2 runs (14 atoms): 12 s (36 k-points, 6 steps) and 14 s (48 k-points, 8 steps) on 4 vCPUs (Intel Xeon 6975P-C).", "r²SCAN single point with band energies, 3 runs (14 atoms, 48 k-points): from 5 s (bands at 14 k-points) to 21 s (bands at 117 k-points) on 4 vCPUs, summing to 32 s.", "Together these used 6.5 vCPU-minutes."]}}